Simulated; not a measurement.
{"formula": "Mg10Si3O14(OH)4", "space_group": "Pnnm", "property": "the elastic constants, and the bulk, shear and Young's moduli", "method": {"name": "small strains, starting from the crystal as relaxed in revTPSS", "program": "VASP 6.6.1", "run_in": "revTPSS", "as_run": ["VASP strained the relaxed crystal, in revTPSS."], "in_general": "The cell is strained slightly along each independent direction, its atoms are relaxed, and the elastic constants are read from the stresses, in the ground state's own method and magnetic order. The moduli are Hill's means for a dense polycrystal at 0 K. They say how a perfect crystal gives at first, and nothing of when it yields or breaks. Our DFT code, VASP or ABINIT gives the forces and stresses, and our own scripts fit the constants to them. Outside our DFT code they also relax the atoms, and they correct VASP's stress for its cutoff."}, "notes": ["VASP strained the relaxed crystal, in revTPSS."], "values": {"bulk_modulus_in_GPa": 145, "shear_modulus_in_GPa": 93, "Young's_modulus_in_GPa": 230}, "structure": {"cell": {"a": 5.125, "b": 14.039, "c": 8.762}, "sites": [["Mg", "4e", 0, 0, 0.3416], ["Mg", "4f", 0, 0.5, 0.3216], ["Mg", "4g", 0.3307, 0.174, 0], ["Mg", "8h", 0.1583, 0.8233, 0.1759], ["H", "8h", 0.0783, 0.1912, 0.3983], ["Si", "2a", 0, 0, 0], ["Si", "4g", 0.0144, 0.3767, 0], ["O", "4g", 0.0063, 0.2587, 0], ["O", "4g", 0.2932, 0.585, 0], ["O", "4g", 0.3041, 0.9211, 0], ["O", "8h", 0.0177, 0.2474, 0.3415], ["O", "8h", 0.1447, 0.0735, 0.1454], ["O", "8h", 0.1684, 0.4135, 0.157]], "relaxed_in": "revTPSS", "starting_structure": "a published one from the Crystallography Open Database, whose coordinates are uncertain"}, "notes_on_the_results": {"notes": ["Elastic constants in GPa (atoms relaxed under strains of about 1%, x along a and y in the plane of a and b): C₁₁ = 265, C₁₂ = 68.2, C₁₃ = 91.2, C₂₂ = 293, C₂₃ = 75.2, C₃₃ = 275, C₄₄ = 87.2, C₅₅ = 93.6, C₆₆ = 87.3.", "A polycrystal, by Hill's mean: bulk modulus 145 GPa, shear modulus 93.2 GPa, Young's modulus 230 GPa, Poisson's ratio 0.23."]}, "run_times": {"this_calculation": ["The learned potential PET-OMat, finite-difference Hessian to precondition DFT's relaxation, 7 runs (70 atoms): 28 to 30 s each on 4 vCPUs, summing to 3.4 min.", "VASP, revTPSS relaxation in a fixed cell for the elastic constants, 6 runs (70 atoms, 30 k-points, 3 steps): 8.8 to 18 min each on 32 vCPUs, summing to 80 min.", "VASP, revTPSS relaxation in a fixed cell for the elastic constants (70 atoms, 30 k-points, 1 step): 8.9 min on 16 vCPUs (Intel Xeon).", "Together these used 46 vCPU-hours."]}}